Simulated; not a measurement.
{"formula": "CsCuBrF2", "space_group": "Cmcm", "property": "effective masses", "method": {"name": "r²SCAN without spin–orbit coupling or phonons, as the bare bands' conductivity masses, averaged over each edge's carriers at 300 K", "program": "The DFT code and BoltzTraP2 26.3.1"}, "notes": ["A carrier's mass is the harmonic mean over directions.", "The distance to the next band is the least at one k-point, among the states within 0.1 eV of the edge.", "The moments are held in their order, which a real crystal may have lost at 300 K. Another order, even of nearly the same energy, can halve or double a heavy mass.", "Values are capped at 50 mₑ. A heavier mass is only rough, and the interpolation's noise can make it far too light.", "Coordinates of k are in the reciprocal axes of the conventional cell.", "The remaining notes are on the crystal's structure and ground state.", "r²SCAN can choose the wrong magnetic order, or give one to a crystal that really has none."], "caution": "Some of these results are doubtful; see the notes after them.", "structure": {"cell": {"a": 4.006, "b": 13.894, "c": 7.802}, "sites": [["Cs", "4c", 0, 0.2679, 0.25], ["Cu", "4a", 0, 0, 0], ["Br", "4c", 0, 0.5287, 0.25], ["F", "8f", 0, 0.1282, 0.5388]], "relaxed_in": "r²SCAN", "starting_structure": "a calculated one from the Alexandria database"}, "values": {"electron_mass_mₑ": 3.3, "electron_masses_by_direction_mₑ": {"along a": 1.5, "along c": 4.2, "along b": "over 50"}, "electron_density_of_states_mass_mₑ": 5.4, "effective_density_of_conduction_states_at_300_K_per_cm3": 3.2e+20, "conduction_bottom_at": "zone-boundary point k = (0.5, 0.5, 0.5)", "distance_to_the_next_conduction_band_of_its_spin_eV": 4.5, "hole_mass_mₑ": 1.1, "hole_masses_by_direction_mₑ": {"along a": 0.68, "along c": 0.75, "along b": "over 50"}, "hole_density_of_states_mass_mₑ": 4.0, "effective_density_of_valence_states_at_300_K_per_cm3": 2e+20, "valence_top_at": "zone-boundary point k = (0, 1, 0)", "distance_to_the_next_valence_band_of_its_spin_eV": 0.72}, "ground_state": {"method": "r²SCAN", "program": "dft", "energy_above_hull_meV_per_atom": 53, "magnetic_order": "antiferromagnetic"}, "notes_on_the_results": {"notes": ["Electrons, whose edge lies at the zone-boundary point k = (0.5, 0.5, 0.5): 1.49 mₑ along a, 4.16 along c and 310 along b, with a harmonic mean of 3.28. Their density-of-states mass, with all bands and valleys, is 5.44 mₑ. At the edge's own wavevector, the next band of its spin lies 5.10 eV higher. Among the states within 0.1 eV of the edge, that vertical distance falls to about 4.50 eV.", "Holes, whose edge lies at the zone-boundary point k = (0, 1, 0): 0.68 mₑ along a, 0.75 along c and 990 along b, with a harmonic mean of 1.07. Their density-of-states mass, with all bands and valleys, is 3.96 mₑ. At the edge's own wavevector, the next band of its spin lies 1.01 eV lower. Among the states within 0.1 eV of the edge, that vertical distance falls to about 0.72 eV.", "HSE06 puts the conduction bottom at zone-boundary point k = (0.5, 0.5, 0), so the electrons' masses may differ from these.", "HSE06 puts the valence top at zone-boundary point k = (0.5, 0.5, 0), so the holes' masses may differ from these.", "The gap of these bands, 0.82 eV, is well under HSE06's, 2.65, but HSE06 can overstate the gaps of such compounds, so either may be the nearer.", "The remaining notes are on the crystal's structure and ground state.", "Without a U, the gap in r²SCAN of a compound with moments on an open d shell can be several times too narrow."], "on_the_method": {"known_error": "We have no test on magnets or on bands as narrow as its electrons', whose masses depend strongly on the functional, and whose real carriers often hop as small polarons."}}, "run_times": {"this_property": ["r²SCAN single point with band energies, 5 runs (10 atoms, 162 k-points, spin-polarised): from 20 s (bands at 72 k-points) to 53 s (bands at 320 k-points) on 16 vCPUs (Intel Xeon), summing to 3.0 min.", "BoltzTraP2, band interpolation and Boltzmann transport (10 atoms, 4 bands, 591 irreducible k-points): 7 s on 4 vCPUs (Intel Xeon).", "Together these used 49 vCPU-minutes."]}}